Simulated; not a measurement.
{"formula": "NaCoNbS3", "space_group": "P2_1/m", "property": "band gap", "method": {"name": "HSE06, without phonons or spin–orbit coupling", "program": "dft", "known_error": "In our tests on 44 magnetic insulators of 3d metals, HSE06 missed the measured gap, mostly an edge of absorption, by 0.7 eV on average, and was usually too wide."}, "notes": ["Whether the gap is direct is judged in the zone of the magnetic cell, which is twice as large as the crystal's primitive cell and folds its bands.", "HSE06 can open a false gap in a magnetic chalcogenide, pnictide or intermetallic compound of V, Cr, Fe, Co or Ni that is really a metal, or make a real gap far too wide: in one of our tests three times the measured one.", "The remaining notes are on the crystal's structure and ground state.", "r²SCAN can give a metal moments that are too large, or that the real one lacks, and can choose the wrong order.", "r²SCAN puts the magnetic metals Cr, Fe and Co too low in energy beside many of their compounds, so this crystal's energy above the hull may be too high."], "caution": "The crystal's structure or ground state is in some doubt; see the notes after the results.", "values": {"band_gap_eV": 0.95, "gap_type": "indirect", "least_direct_gap_eV": 1.26}, "structure": {"cell": {"a": 7.528, "b": 3.493, "c": 8.966, "beta": 110.05}, "sites": [["Na", "2e", 0.2504, 0.25, 0.2753], ["Co", "2e", 0.0847, 0.25, 0.6042], ["Nb", "2e", 0.7007, 0.25, 0.1761], ["S", "2e", 0.0823, 0.25, 0.8517], ["S", "2e", 0.5597, 0.25, 0.8658], ["S", "2e", 0.7603, 0.25, 0.4595]], "relaxed_in": "r²SCAN", "starting_structure": "a calculated one from the Alexandria database"}, "ground_state": {"method": "r²SCAN", "program": "dft", "energy_above_hull_meV_per_atom": 31, "band_gap_eV": 0.0, "magnetic_order": "antiferromagnetic", "kind_of_order_is_decided_in_this_method": false}, "notes_on_the_results": {"notes": ["The structure was relaxed as a metal's, since r²SCAN leaves it no gap.", "The remaining notes are on the crystal's structure and ground state.", "The magnetic order is undecided, since the lowest states are too close to rank with confidence.", "The ground state's bands, in r²SCAN, touch or overlap only slightly, and that functional can close a real gap."]}, "run_times": {"this_property": ["HSE06 single point with band energies, 2 runs (24 atoms, 36 k-points, bands at 4 k-points, spin-polarised): 59 to 68 s each on 32 vCPUs.", "PBEsol+U single point, 2 runs (24 atoms, 10 k-points, spin-polarised): 14 to 15 s each on 4 vCPUs.", "PBEsol+U search for the lowest filling of the orbitals (24 atoms, 10 k-points, spin-polarised, light settings): 19 s on 4 vCPUs (AMD EPYC).", "Together these used 71 vCPU-minutes."]}}